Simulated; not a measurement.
{"formula": "Mg2Ge", "space_group": "Fm-3m", "property": "core-level shift in X-ray photoemission", "of": {"line": "Mg 2p", "reference": "magnesium, in space group 194"}, "method": {"name": "r²SCAN without spin–orbit coupling, with a core electron taken out of one atom in a supercell of 24 atoms, and the valence electrons relaxed (ΔSCF). Our own script subtracts the reference crystal's result", "program": "VASP 6.6.1, with our DFT code and pydefect 0.10.1 for a charged supercell's images", "known_error": "In our tests on 31 lines of mostly covalent crystals with a gap and no oxygen or halogen, it missed the measured shifts by 0.3 eV on average, usually too high, and by about 0.9 in diamond, AlN and ZnS, while in ionic oxides most shifts were about 1 eV too high."}, "notes": ["The hole leaves the supercell charged. The screening part includes a correction of +0.20 eV for its periodic images, with the electrons' permittivity of 13.0 that our DFT code gives in r²SCAN.", "Counted from the valence band's top, as the known error's measurements of such crystals are too, a shift tells as much of that top as of the atom's charge. Counted from the Fermi level, as most spectra are, the line would lie higher by up to that top's real distance from the conduction band. The top is r²SCAN's, whose error differs between kinds of state, so a small shift between two crystals with unlike tops may be the functional's.", "A positive shift is a higher binding energy than the reference's. The initial-state part is from the level's depth in the ground state, and the screening part is positive where the hole is screened less well than in the reference. Satellites, vibrations and surfaces are left out.", "The level's depth is from the crystal's own cell, and the screening part from two runs of the supercell with the same settings, with the hole and without. There the hole's atom is a species of its own, and the others may have softer PAW files.", "The reference was calculated at its measured structure."], "caution": "Some of these results are doubtful; see the notes after them.", "values": {"binding_energy_from_the_valence_band_top_eV": 50.08, "binding_energy_shift_eV": 0.58, "initial_state_part_eV": -0.02, "screening_part_eV": 0.6, "counted_from": "the valence band's top", "reference_counted_from": "the Fermi level"}, "structure": {"cell": {"a": 6.367}, "sites": [["Mg", "8c", 0.25, 0.25, 0.25], ["Ge", "4a", 0, 0, 0]], "relaxed_in": "r²SCAN", "starting_structure": "a measured one from the Crystallography Open Database"}, "ground_state": {"method": "r²SCAN", "program": "our DFT code", "energy_above_hull_meV_per_atom": 0, "magnetic_order": "none"}, "notes_on_the_results": {"notes": ["In r²SCAN, whose gaps are usually too narrow, the hole pulls an empty level down to the valence band, and 0.1 electrons fall into it. That makes the energy less sure than usual. If a real hole does so too, its line has satellites, and this is the energy of its best screened part.", "The remaining notes are on the crystal's structure and ground state.", "In r²SCAN, a gap as narrow as this crystal's is often half the real one, or less."]}, "run_times": {"this_property": ["Our DFT code, r²SCAN DFPT permittivity and Born charges with their ground state (3 atoms, 8×8×8 k-mesh, 12×12×12 k-mesh for the density and further k-points of its own for the field's response): 67 s on 4 vCPUs (Intel Xeon).", "pydefect, image-charge correction: 1 s on 4 vCPUs (Intel Xeon).", "Its runs, timed or not, include those on its reference."]}}